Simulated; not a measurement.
{"formula": "SnOF2", "space_group": "Pca2_1", "property": "refractive index and optical absorption", "method": {"name": "r²SCAN+rVV10 by independent particles, moved to HSE06's gap, without excitons, local fields, phonons or spin–orbit coupling", "program": "dft", "known_error": "In our tests on 54 crystals with direct gaps over 1.2 eV, it missed the refractive index measured below the gap by 3% on average, while Abbe numbers were about a quarter too high, and absorption near the edge was often only half the measured."}, "notes": ["Local fields would lower the index and the absorption most for light polarised perpendicular to its layers. In our tests on four layered semiconductors, that index less the one within the layers was 0.2 to 0.6 too high, so a large birefringence may be half the real one, and a small one many times too small or of the wrong sign.", "The remaining notes are on the crystal's structure and ground state.", "The gap of a halide in r²SCAN+rVV10 is typically 25 to 35% too narrow, by our tests."], "structure": {"cell": {"a": 5.159, "b": 7.509, "c": 5.164}, "sites": [["Sn", "4a", 0.0125, 0.1674, 0], ["O", "4a", 0.1461, 0.0628, 0.3478], ["F", "4a", 0.1701, 0.3881, 0.0748], ["F", "4a", 0.1811, 0.7407, 0.1782]], "relaxed_in": "r²SCAN+rVV10", "starting_structure": "a calculated one from the Open Quantum Materials Database"}, "values": {"refractive_index_at_long_wavelengths": 1.7, "electronic_permittivity": 2.9, "refractive_index_at_589_nm": 1.73, "refractive_index_at_589_nm_by_polarisation": {"along a": 1.73, "along b": 1.73, "along c": 1.72}, "birefringence_at_long_wavelengths": 0.009, "birefringence_at_589_nm": 0.009, "abbe_number": 38, "onset_of_direct_absorption_at_1_per_μm_eV": 4.28, "onset_above_band_gap_eV": 0.14, "onset_of_direct_absorption_at_10_per_μm_eV": 4.93, "direct_absorption_at_589_nm_per_μm": 0, "efficiency_of_an_ideal_solar_cell_0.5_μm_thick_by_direct_absorption_percent": 0.0}, "ground_state": {"method": "r²SCAN+rVV10", "program": "dft", "energy_above_hull_meV_per_atom": 90, "magnetic_order": "none"}, "notes_on_the_results": {"notes": ["Every transition is moved up by 1.16 eV, which makes the least direct gap 4.15 eV, as in HSE06. That is also its band gap.", "The transition across r²SCAN+rVV10's least direct gap, at Γ, is weak: its Kane energy 2|p|²/m is 0.52 eV, as a mean over polarisations (0.00 along a, 0.00 along b and 1.5 along c). The first transition at that point whose mean Kane energy is 1 eV or more lies 1.83 eV higher.", "Some polarisation reaches 1 per μm at 4.17 eV, and at 4.63 eV all of them do, a spread of 0.46 eV. By axis, it is first reached at 4.45 eV along a, 4.63 eV along b and 4.17 eV along c.", "Up to 11 eV, the mean ε₂, smoothed by 0.1 eV, has peaks of 1.9 at 8.0 eV and 2.0 at 9.6 eV.", "The onsets share the error of HSE06's gap. In our tests on crystals other than halides to which it gave 4 to 6 eV, HSE06 missed 14 measured band gaps by 0.4 eV on average, nearly always too narrow, and 28 edges of absorption by as much, either way."]}, "run_times": {"this_property": ["HSE06 single point with band energies (16 atoms, 75 k-points, bands at 7 k-points): 25 s on 16 vCPUs (AMD EPYC).", "r²SCAN+rVV10 single point with independent-particle optics (16 atoms, 90 k-points, 45-point k-mesh for the optics, 113 bands, k·p interpolation between the k-points): 52 s on 4 vCPUs (AMD EPYC).", "r²SCAN+rVV10 single point with independent-particle optics (16 atoms, 90 k-points, 1 k-point for the optics, 25 empty bands): 37 s on 4 vCPUs (AMD EPYC).", "Together these used 13 vCPU-minutes."]}}